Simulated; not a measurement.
{"formula": "Pd5AgAs2", "space_group": "Immm", "property": "relaxed structure and formation energy", "method": {"name": "r²SCAN", "program": "dft", "known_error": "On compounds other than oxides and halides in our tests, it missed measured formation enthalpies by 0.06 eV per atom and volumes by 1.6% on average. Its competing phases and elements may have used any of our builds. Put on one zero, their energies agreed within 0.13 meV per atom in nine of ten, but about one magnetic run in fifty ended in another state."}, "notes": ["DFT took every step of the relaxation. No distortion of lower symmetry was looked for, except any that an order of spins or orbitals brings, so the crystal may be unstable against one.", "The hull is built from a list of measured and predicted phases of these elements, in the same method. Most of those were relaxed by a learned potential and then loosely by DFT, which in a few left the potential's cell as it was.", "In our tests the cohesive energies of 22 transition metals missed by 0.4 eV per atom on average, and a compound carries its elements' errors in proportion.", "The states at the Fermi level are averaged over about 0.1 eV.", "A label such as Pd1 counts that element's sites, in the structure's order.", "The formation energy is relative to fcc Pd (ferromagnetic in r²SCAN, unlike the real metal; the moments lower that metal by about 10 meV per Pd atom), fcc Ag and black As (not its usual form).", "Our list of phases has no other structure of this formula, so none was compared."], "caution": "Some of these results are doubtful; see the notes after them.", "structure": {"cell": {"a": 3.74, "b": 6.003, "c": 11.81}, "sites": [["Pd", "2a", 0, 0, 0], ["Pd", "8l", 0, 0.2528, 0.3678], ["Ag", "2d", 0.5, 0, 0.5], ["As", "4i", 0, 0, 0.2061]], "relaxed_in": "r²SCAN", "before_relaxation": {"source": "a calculated one from the Alexandria database", "space_group": "Immm", "cell": {"a": 3.333, "b": 7.289, "c": 11.019}, "sites": [["Pd", "2a", 0, 0, 0], ["Pd", "8l", 0, 0.2573, 0.3633], ["Ag", "2d", 0.5, 0, 0.5], ["As", "4i", 0, 0, 0.2217]]}}, "values": {"formation_energy_eV_per_atom": -0.269, "energy_above_hull_meV_per_atom": 60, "cohesive_energy_eV_per_atom": 3.91, "band_gap_eV": 0.0, "states_at_fermi_level_per_eV_per_atom": 0.43, "unenhanced_sommerfeld_coefficient_mJ_per_K2_per_mol_of_atoms": 1.02, "density_g_per_cm3": 9.89, "volume_Å3_per_atom": 16.57, "magnetic_order": "none", "dimensions_of_bonding": 3, "is_polar": false, "nearest_neighbours_Å": {"Pd–As": 2.43, "Pd–Ag": 2.87}, "neighbours": {"Pd1": "2 As at 2.43 Å (180° apart), 8 Pd at 2.85 Å and 2 Ag at 3.00 Å", "Pd2": "3 As (1 at 2.44 and 2 at 2.54 Å), 5 Pd at 2.85 to 3.12 Å and 2 Ag at 2.87 Å", "Ag": "10 Pd (8 at 2.87 and 2 at 3.00 Å)", "As": "7 Pd (1 at 2.43, 2 at 2.44 and 4 at 2.54 Å)"}, "shortest_distances_of_other_pairs_Å": {"Ag–Ag": 3.74}, "lowest_mixture_of_other_formulas": [{"formula": "Pd5As2", "space_group": "P6_3", "share_of_atoms": 0.875, "formation_energy_eV_per_atom": -0.376, "structure_is_by_analogy": true}, {"formula": "Ag", "share_of_atoms": 0.125}], "energy_above_that_mixture_meV_per_atom": 60}, "notes_on_the_results": {"notes": ["The crystal's relaxation moved far from the starting structure.", "Through its 2 As, Pd1 shares corners with 12 Pd (Pd–As–Pd 70 to 142°). Through its 3 As, Pd2 shares edges with 3 Pd, and corners with 12 Pd (Pd–As–Pd 70 to 142°). That count leaves out Ag.", "Started from a learned potential's guess instead, DFT relaxes the crystal into another form, which isn't clearly lower.", "No lower state came from starting with parallel spins."]}, "run_times": {"relaxation_and_ground_state": ["The learned potential PET-MAD, first guess at the structure, which DFT may not use (8 atoms): 8 s on 4 vCPUs (AMD EPYC).", "r²SCAN single point, 10 runs (8 atoms): from 11 s (240 k-points, light settings) to 26 s (675 k-points) on 4 vCPUs (AMD EPYC), summing to 3.0 min.", "r²SCAN relaxation, 4 runs (8 atoms): from 9 s (288 k-points, 2 steps) to 18 s (288 k-points, 15 steps) on 16 vCPUs (AMD EPYC), summing to 50 s.", "r²SCAN relaxation, 2 runs (8 atoms): 16 s (120 k-points, 5 steps) and 31 s (135 k-points, 10 steps) on 4 vCPUs (AMD EPYC).", "r²SCAN single point with band energies (8 atoms, 432 k-points, bands at 249 k-points): 17 s on 16 vCPUs (AMD EPYC).", "Together these used 34 vCPU-minutes."]}}